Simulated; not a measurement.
{"series": "Responses to fields and strains: GaN with 4 X on cation sites and 4 Sn on cation sites, in a cell of 48 formula units, stress-free", "what_changes": "the element X", "about": "These values are gathered from the members' own records, and the series may have further members that aren't given here. A pair of members is compared in the methods that have both. The methods disagree on it if two put it in opposite orders, each by more than any stated margin, and it's otherwise too close to tell if one is within that margin. Signs are counted likewise. A percentage is null where the mean size is within the margin. Agreement between methods doesn't show that they're right.", "quantities": [{"quantity": "the wurtzite phase's static permittivity along c", "methods_and_checks": ["DFT, for one domain at 0 K, from structures that the learned potential PET-MAD proposed. Each functional has its own relaxations. Against measurements, the static permittivity of stress-free cells in r²SCAN+rVV10 had errors of +0 to +1% (2 values) in GaN."], "members": [{"member": "Be", "r²SCAN+rVV10": 11.36, "r²SCAN": 11.46, "PBEsol": 12.11, "LDA": 11.59, "HSE06": 11.04}, {"member": "Mg", "r²SCAN+rVV10": 11.14, "r²SCAN": 11.23, "PBEsol": 11.95, "LDA": 11.44, "HSE06": 10.8}, {"member": "Ca", "r²SCAN+rVV10": 11.8, "r²SCAN": 11.94, "PBEsol": 12.65, "LDA": 12.09, "HSE06": 11.5}, {"member": "Sr", "r²SCAN+rVV10": 11.94, "r²SCAN": 12.06, "PBEsol": 12.81, "LDA": 12.26, "HSE06": 11.56}, {"member": "Zn", "r²SCAN+rVV10": 11.53, "r²SCAN": 11.62, "PBEsol": 12.4, "LDA": 11.82, "HSE06": 11.12}], "agreement": {"margin": 0.05, "all methods": {"on_each_member's_sign": {"agree": 5, "disagree": 0}, "on_each_pair's_order": {"agree": 10, "disagree": 0}}, "r²SCAN against r²SCAN+rVV10": {"on_each_member's_sign": {"agree": 5, "disagree": 0}, "on_each_pair's_order": {"agree": 10, "disagree": 0}, "mean_difference": 0.108, "mean_absolute_difference_as_percent_of_the_mean_size": 0.9, "mean_absolute_difference_in_changes_between_members_as_percent_of_their_mean_size": 6.4}, "PBEsol against r²SCAN+rVV10": {"on_each_member's_sign": {"agree": 5, "disagree": 0}, "on_each_pair's_order": {"agree": 10, "disagree": 0}, "mean_difference": 0.83, "mean_absolute_difference_as_percent_of_the_mean_size": 7.2, "mean_absolute_difference_in_changes_between_members_as_percent_of_their_mean_size": 14.7}, "LDA against r²SCAN+rVV10": {"on_each_member's_sign": {"agree": 5, "disagree": 0}, "on_each_pair's_order": {"agree": 10, "disagree": 0}, "mean_difference": 0.286, "mean_absolute_difference_as_percent_of_the_mean_size": 2.5, "mean_absolute_difference_in_changes_between_members_as_percent_of_their_mean_size": 9.3}, "HSE06 against r²SCAN+rVV10": {"on_each_member's_sign": {"agree": 5, "disagree": 0}, "on_each_pair's_order": {"agree": 10, "disagree": 0}, "mean_difference": -0.35, "mean_absolute_difference_as_percent_of_the_mean_size": 3.0, "mean_absolute_difference_in_changes_between_members_as_percent_of_their_mean_size": 13.7}}}, {"quantity": "the wurtzite phase's e33, in C/m²", "methods_and_checks": ["DFT, for one domain at 0 K, from structures that the learned potential PET-MAD proposed. Each functional has its own relaxations. This quantity wasn't checked against measurements in GaN."], "members": [{"member": "Be", "r²SCAN+rVV10": 0.82, "r²SCAN": 0.74, "PBEsol": 0.78, "LDA": 0.85, "HSE06": 0.78}, {"member": "Mg", "r²SCAN+rVV10": 0.98, "r²SCAN": 0.91, "PBEsol": 0.94, "LDA": 1.01, "HSE06": 0.94}, {"member": "Ca", "r²SCAN+rVV10": 1.01, "r²SCAN": 0.96, "PBEsol": 0.99, "LDA": 1.05, "HSE06": 1.01}, {"member": "Sr", "r²SCAN+rVV10": 0.79, "r²SCAN": 0.72, "PBEsol": 0.76, "LDA": 0.83, "HSE06": 0.76}, {"member": "Zn", "r²SCAN+rVV10": 0.92, "r²SCAN": 0.85, "PBEsol": 0.88, "LDA": 0.95, "HSE06": 0.88}], "agreement": {"margin": 0.015, "all methods": {"on_each_member's_sign": {"agree": 5, "disagree": 0}, "on_each_pair's_order": {"agree": 10, "disagree": 0}}, "r²SCAN against r²SCAN+rVV10": {"on_each_member's_sign": {"agree": 5, "disagree": 0}, "on_each_pair's_order": {"agree": 10, "disagree": 0}, "mean_difference": -0.068, "mean_absolute_difference_as_percent_of_the_mean_size": 7.5, "mean_absolute_difference_in_changes_between_members_as_percent_of_their_mean_size": 10.0}, "PBEsol against r²SCAN+rVV10": {"on_each_member's_sign": {"agree": 5, "disagree": 0}, "on_each_pair's_order": {"agree": 10, "disagree": 0}, "mean_difference": -0.034, "mean_absolute_difference_as_percent_of_the_mean_size": 3.8, "mean_absolute_difference_in_changes_between_members_as_percent_of_their_mean_size": 8.3}, "LDA against r²SCAN+rVV10": {"on_each_member's_sign": {"agree": 5, "disagree": 0}, "on_each_pair's_order": {"agree": 10, "disagree": 0}, "mean_difference": 0.034, "mean_absolute_difference_as_percent_of_the_mean_size": 3.8, "mean_absolute_difference_in_changes_between_members_as_percent_of_their_mean_size": 5.0}, "HSE06 against r²SCAN+rVV10": {"on_each_member's_sign": {"agree": 5, "disagree": 0}, "on_each_pair's_order": {"agree": 10, "disagree": 0}, "mean_difference": -0.03, "mean_absolute_difference_as_percent_of_the_mean_size": 3.3, "mean_absolute_difference_in_changes_between_members_as_percent_of_their_mean_size": 15.0}}}, {"quantity": "the wurtzite phase's d33 with its plane clamped, in pm/V", "methods_and_checks": ["DFT, for one domain at 0 K, from structures that the learned potential PET-MAD proposed. Each functional has its own relaxations. This quantity wasn't checked against measurements in GaN."], "members": [{"member": "Be", "r²SCAN+rVV10": 2.15, "r²SCAN": 1.98, "PBEsol": 2.17, "LDA": 2.22, "HSE06": 2.07}, {"member": "Mg", "r²SCAN+rVV10": 2.79, "r²SCAN": 2.61, "PBEsol": 2.83, "LDA": 2.85, "HSE06": 2.67}, {"member": "Ca", "r²SCAN+rVV10": 3.18, "r²SCAN": 3.06, "PBEsol": 3.29, "LDA": 3.26, "HSE06": 3.2}, {"member": "Sr", "r²SCAN+rVV10": 2.5, "r²SCAN": 2.32, "PBEsol": 2.55, "LDA": 2.6, "HSE06": 2.41}, {"member": "Zn", "r²SCAN+rVV10": 2.53, "r²SCAN": 2.35, "PBEsol": 2.53, "LDA": 2.55, "HSE06": 2.42}], "agreement": {"margin": 0.05, "all methods": {"on_each_member's_sign": {"agree": 5, "disagree": 0}, "on_each_pair's_order": {"agree": 9, "disagree": 0, "too_close_to_tell": 1}}, "r²SCAN against r²SCAN+rVV10": {"on_each_member's_sign": {"agree": 5, "disagree": 0}, "on_each_pair's_order": {"agree": 9, "disagree": 0, "too_close_to_tell": 1}, "mean_difference": -0.166, "mean_absolute_difference_as_percent_of_the_mean_size": 6.3, "mean_absolute_difference_in_changes_between_members_as_percent_of_their_mean_size": 5.5}, "PBEsol against r²SCAN+rVV10": {"on_each_member's_sign": {"agree": 5, "disagree": 0}, "on_each_pair's_order": {"agree": 9, "disagree": 0, "too_close_to_tell": 1}, "mean_difference": 0.044, "mean_absolute_difference_as_percent_of_the_mean_size": 1.7, "mean_absolute_difference_in_changes_between_members_as_percent_of_their_mean_size": 10.6}, "LDA against r²SCAN+rVV10": {"on_each_member's_sign": {"agree": 5, "disagree": 0}, "on_each_pair's_order": {"agree": 9, "disagree": 0, "too_close_to_tell": 1}, "mean_difference": 0.066, "mean_absolute_difference_as_percent_of_the_mean_size": 2.5, "mean_absolute_difference_in_changes_between_members_as_percent_of_their_mean_size": 7.7}, "HSE06 against r²SCAN+rVV10": {"on_each_member's_sign": {"agree": 5, "disagree": 0}, "on_each_pair's_order": {"agree": 9, "disagree": 0, "too_close_to_tell": 1}, "mean_difference": -0.076, "mean_absolute_difference_as_percent_of_the_mean_size": 3.2, "mean_absolute_difference_in_changes_between_members_as_percent_of_their_mean_size": 13.2}}}, {"quantity": "the wurtzite phase's thickness coupling kt², in %", "methods_and_checks": ["DFT, for one domain at 0 K, from structures that the learned potential PET-MAD proposed. Each functional has its own relaxations. This quantity wasn't checked against measurements in GaN."], "members": [{"member": "Be", "r²SCAN+rVV10": 1.7, "r²SCAN": 1.4, "PBEsol": 1.6, "LDA": 1.8, "HSE06": 1.6}, {"member": "Mg", "r²SCAN+rVV10": 2.7, "r²SCAN": 2.3, "PBEsol": 2.5, "LDA": 2.8, "HSE06": 2.6}, {"member": "Ca", "r²SCAN+rVV10": 3.0, "r²SCAN": 2.7, "PBEsol": 2.8, "LDA": 3.1, "HSE06": 3.1}, {"member": "Sr", "r²SCAN+rVV10": 1.8, "r²SCAN": 1.5, "PBEsol": 1.7, "LDA": 1.9, "HSE06": 1.7}, {"member": "Zn", "r²SCAN+rVV10": 2.2, "r²SCAN": 1.9, "PBEsol": 2.0, "LDA": 2.3, "HSE06": 2.1}], "agreement": {"margin": 0.15, "all methods": {"on_each_member's_sign": {"agree": 5, "disagree": 0}, "on_each_pair's_order": {"agree": 9, "disagree": 0, "too_close_to_tell": 1}}, "r²SCAN against r²SCAN+rVV10": {"on_each_member's_sign": {"agree": 5, "disagree": 0}, "on_each_pair's_order": {"agree": 9, "disagree": 0, "too_close_to_tell": 1}, "mean_difference": -0.32, "mean_absolute_difference_as_percent_of_the_mean_size": 14.0, "mean_absolute_difference_in_changes_between_members_as_percent_of_their_mean_size": 5.7}, "PBEsol against r²SCAN+rVV10": {"on_each_member's_sign": {"agree": 5, "disagree": 0}, "on_each_pair's_order": {"agree": 9, "disagree": 0, "too_close_to_tell": 1}, "mean_difference": -0.16, "mean_absolute_difference_as_percent_of_the_mean_size": 7.0, "mean_absolute_difference_in_changes_between_members_as_percent_of_their_mean_size": 8.6}, "LDA against r²SCAN+rVV10": {"on_each_member's_sign": {"agree": 5, "disagree": 0}, "on_each_pair's_order": {"agree": 9, "disagree": 0, "too_close_to_tell": 1}, "mean_difference": 0.1, "mean_absolute_difference_as_percent_of_the_mean_size": 4.4, "mean_absolute_difference_in_changes_between_members_as_percent_of_their_mean_size": 0.0}, "HSE06 against r²SCAN+rVV10": {"on_each_member's_sign": {"agree": 5, "disagree": 0}, "on_each_pair's_order": {"agree": 9, "disagree": 0, "too_close_to_tell": 1}, "mean_difference": -0.06, "mean_absolute_difference_as_percent_of_the_mean_size": 4.4, "mean_absolute_difference_in_changes_between_members_as_percent_of_their_mean_size": 11.4}}}, {"quantity": "the wurtzite phase's C33, in GPa", "methods_and_checks": ["DFT, for one domain at 0 K, from structures that the learned potential PET-MAD proposed. Each functional has its own relaxations. Against measurements, the stiffness of stress-free cells in r²SCAN+rVV10 had errors of −2 to +5% (5 values) in GaN."], "members": [{"member": "Be", "r²SCAN+rVV10": 380.0, "r²SCAN": 375.0, "PBEsol": 360.0, "LDA": 385.0, "HSE06": 377.0}, {"member": "Mg", "r²SCAN+rVV10": 352.0, "r²SCAN": 348.0, "PBEsol": 332.0, "LDA": 356.0, "HSE06": 351.0}, {"member": "Ca", "r²SCAN+rVV10": 318.0, "r²SCAN": 314.0, "PBEsol": 300.0, "LDA": 321.0, "HSE06": 317.0}, {"member": "Sr", "r²SCAN+rVV10": 315.0, "r²SCAN": 310.0, "PBEsol": 297.0, "LDA": 318.0, "HSE06": 315.0}, {"member": "Zn", "r²SCAN+rVV10": 366.0, "r²SCAN": 361.0, "PBEsol": 347.0, "LDA": 372.0, "HSE06": 363.0}], "agreement": {"margin": 1.5, "all methods": {"on_each_member's_sign": {"agree": 5, "disagree": 0}, "on_each_pair's_order": {"agree": 10, "disagree": 0}}, "r²SCAN against r²SCAN+rVV10": {"on_each_member's_sign": {"agree": 5, "disagree": 0}, "on_each_pair's_order": {"agree": 10, "disagree": 0}, "mean_difference": -4.6, "mean_absolute_difference_as_percent_of_the_mean_size": 1.3, "mean_absolute_difference_in_changes_between_members_as_percent_of_their_mean_size": 1.7}, "PBEsol against r²SCAN+rVV10": {"on_each_member's_sign": {"agree": 5, "disagree": 0}, "on_each_pair's_order": {"agree": 10, "disagree": 0}, "mean_difference": -19.0, "mean_absolute_difference_as_percent_of_the_mean_size": 5.5, "mean_absolute_difference_in_changes_between_members_as_percent_of_their_mean_size": 3.4}, "LDA against r²SCAN+rVV10": {"on_each_member's_sign": {"agree": 5, "disagree": 0}, "on_each_pair's_order": {"agree": 10, "disagree": 0}, "mean_difference": 4.2, "mean_absolute_difference_as_percent_of_the_mean_size": 1.2, "mean_absolute_difference_in_changes_between_members_as_percent_of_their_mean_size": 4.5}, "HSE06 against r²SCAN+rVV10": {"on_each_member's_sign": {"agree": 5, "disagree": 0}, "on_each_pair's_order": {"agree": 10, "disagree": 0}, "mean_difference": -1.6, "mean_absolute_difference_as_percent_of_the_mean_size": 0.5, "mean_absolute_difference_in_changes_between_members_as_percent_of_their_mean_size": 4.5}}}]}